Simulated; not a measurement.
{"formula": "Rb2NaCrH6", "space_group": "Fm-3m", "property": "magnetic ground state among collinear orders", "method": {"name": "r²SCAN", "program": "dft", "known_error": "On insulators without a U in our tests, it told rightly whether a magnet has a net moment or is an antiferromagnet in 124 of 135, missed measured ordered moments by 0.4 μB on average, and gave an order to 9 of 22 that really have none. Its competing phases and elements may have used any of our builds. Put on one zero, their energies agreed within 0.13 meV per atom in nine of ten, but about one magnetic run in fifty ended in another state."}, "notes": ["The moments are spins alone, and a site's is that within a sphere whose radius is about 0.4 of its atom's shortest bond."], "caution": "Some of these results are doubtful; see the notes after them.", "structure": {"cell": {"a": 8.357}, "sites": [["Rb", "8c", 0.25, 0.25, 0.25], ["Na", "4a", 0, 0, 0], ["Cr", "4b", 0.5, 0.5, 0.5], ["H", "24e", 0.2886, 0, 0]], "relaxed_in": "r²SCAN", "starting_structure": "a calculated one from the Alexandria database"}, "values": {"magnetic_order": "antiferromagnetic", "kind_of_order_is_decided_in_this_method": true, "net_moment_μB_per_formula_unit": 0.0, "site_moments_μB": {"Cr": [2.22, -2.22]}, "list_of_orders": [{"order": "the ground state's order (spins opposed in 2/3 of the Cr–Cr pairs at 5.91 Å)", "energy_meV_per_magnetic_atom": -3.2}, {"order": "spins opposed in half of the Cr–Cr pairs at 5.91 Å", "energy_meV_per_magnetic_atom": -2.4}, {"order": "parallel spins", "energy_meV_per_magnetic_atom": 0}, {"order": "no moments", "energy_meV_per_magnetic_atom": 3109}]}, "ground_state": {"method": "r²SCAN", "program": "dft", "energy_above_hull_meV_per_atom": 0}, "notes_on_the_results": {"notes": ["By their coarse meshes of k-points, the list's energies can be several meV off.", "Spins are opposed in 2/3 of the Cr–Cr pairs at 5.91 Å and in none at 8.36 Å. The spins form alternating (100) layers, 4.2 Å apart.", "This is the lowest state found from four collinear starts. The list's distances and energies, per Cr, are from rougher runs with fewer k-points, on the structure relaxed from parallel spins. With the full k-points, and relaxed only where that promised a gain, this state lies 3.2 meV per Cr below parallel spins. Relaxing this order promised next to no gain, so its structure is the one to which the parallel start relaxed. In the list, the state at +3109 is a metal.", "Without a U, the gap in r²SCAN of a compound with moments on an open d shell can be several times too narrow."]}}